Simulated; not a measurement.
{"formula": "LaGaOSe2", "space_group": "Pca2_1", "property": "shifts of the vibrations at Γ with pressure", "method": {"name": "harmonic modes at Γ, from force constants by perturbation theory in r²SCAN, in cells with 2% less and more volume, with the shape and atoms relaxed", "program": "The DFT code, with our own scripts for the modes and their slopes", "known_error": "In our tests on 14 insulators without moments, half of 62 measured slopes, all under 10 cm⁻¹ per GPa, were met within 0.4, and nine in ten within 1.1."}, "notes": ["A Grüneisen parameter is −d ln ν/d ln V, and a slope is that times the frequency over the bulk modulus, both at zero pressure and 0 K.", "Under 50 cm⁻¹ neither a Grüneisen parameter nor a slope counts as a value, since a small error in the forces can change them much.", "In our tests, two codes' Grüneisen parameters differed by up to 0.15 for lines above 170 cm⁻¹, and mostly by up to 0.4 for those from 90 to 150, and none under 90 was compared. For a line near 90 cm⁻¹ that pressure softens fast, they were −5.9 and −4.4.", "Polar modes are taken at their transverse frequencies.", "The remaining notes are on the crystal's structure and ground state.", "The gap in r²SCAN is typically 20 to 30% too narrow, by our tests."], "values": {"highest_mode_slope_cm-1_per_GPa": 5.9, "highest_mode_gruneisen_parameter": 0.67, "least_gruneisen_parameter_of_modes_from_50_cm-1": 0.0, "modes": [{"frequency_cm-1": 45, "symmetry": "B1", "allowed_in": "Raman and infrared", "gruneisen_parameter": null, "slope_cm-1_per_GPa": null, "kinetic_energy_and_motion": "La 41%, Se 31%, Ga 25%"}, {"frequency_cm-1": 46, "symmetry": "A1", "allowed_in": "Raman and infrared", "gruneisen_parameter": null, "slope_cm-1_per_GPa": null, "kinetic_energy_and_motion": "La 41%, Se 29%, Ga 26%"}, {"frequency_cm-1": 70, "symmetry": "A1", "allowed_in": "Raman and infrared", "gruneisen_parameter": 0.9, "slope_cm-1_per_GPa": 1.1, "kinetic_energy_and_motion": "Se 57%, Ga 42%"}, {"frequency_cm-1": 74, "symmetry": "B2", "allowed_in": "Raman and infrared", "gruneisen_parameter": 1.6, "slope_cm-1_per_GPa": 2.2, "kinetic_energy_and_motion": "Se 47%, La 41%"}, {"frequency_cm-1": 79, "symmetry": "A2", "allowed_in": "Raman", "gruneisen_parameter": 1.1, "slope_cm-1_per_GPa": 1.6, "kinetic_energy_and_motion": "Se 74%, Ga 18%"}, {"frequency_cm-1": 81, "symmetry": "A2", "allowed_in": "Raman", "gruneisen_parameter": 1.2, "slope_cm-1_per_GPa": 1.7, "kinetic_energy_and_motion": "Se 78%, Ga 17%"}, {"frequency_cm-1": 81, "symmetry": "B1", "allowed_in": "Raman and infrared", "gruneisen_parameter": 1.1, "slope_cm-1_per_GPa": 1.7, "kinetic_energy_and_motion": "Se 70%, Ga 26%"}, {"frequency_cm-1": 82, "symmetry": "B2", "allowed_in": "Raman and infrared", "gruneisen_parameter": 1.3, "slope_cm-1_per_GPa": 2.0, "kinetic_energy_and_motion": "Se 67%, La 21%"}, {"frequency_cm-1": 88, "symmetry": "A2", "allowed_in": "Raman", "gruneisen_parameter": 0.4, "slope_cm-1_per_GPa": 0.6, "kinetic_energy_and_motion": "Se 65%, Ga 33%"}, {"frequency_cm-1": 96, "symmetry": "B2", "allowed_in": "Raman and infrared", "gruneisen_parameter": 0.1, "slope_cm-1_per_GPa": 0.1, "kinetic_energy_and_motion": "Ga 49%, Se 42%"}, {"frequency_cm-1": 96, "symmetry": "A1", "allowed_in": "Raman and infrared", "gruneisen_parameter": 1.4, "slope_cm-1_per_GPa": 2.5, "kinetic_energy_and_motion": "Se 73%, La 19%"}, {"frequency_cm-1": 100, "symmetry": "A2", "allowed_in": "Raman", "gruneisen_parameter": 1.1, "slope_cm-1_per_GPa": 2.1, "kinetic_energy_and_motion": "La 72%, Se 19%"}, {"frequency_cm-1": 100, "symmetry": "A1", "allowed_in": "Raman and infrared", "gruneisen_parameter": 1.7, "slope_cm-1_per_GPa": 3.1, "kinetic_energy_and_motion": "La 63%, Se 31%"}, {"frequency_cm-1": 101, "symmetry": "B1", "allowed_in": "Raman and infrared", "gruneisen_parameter": 1.9, "slope_cm-1_per_GPa": 3.5, "kinetic_energy_and_motion": "Se 73%"}, {"frequency_cm-1": 104, "symmetry": "B2", "allowed_in": "Raman and infrared", "gruneisen_parameter": 1.4, "slope_cm-1_per_GPa": 2.7, "kinetic_energy_and_motion": "Se 87%"}, {"frequency_cm-1": 105, "symmetry": "A1", "allowed_in": "Raman and infrared", "gruneisen_parameter": 1.1, "slope_cm-1_per_GPa": 2.2, "kinetic_energy_and_motion": "Se 63%, Ga 26%"}, {"frequency_cm-1": 106, "symmetry": "A2", "allowed_in": "Raman", "gruneisen_parameter": 0.1, "slope_cm-1_per_GPa": 0.2, "kinetic_energy_and_motion": "Ga 41%, Se 40%, La 19%"}, {"frequency_cm-1": 107, "symmetry": "B1", "allowed_in": "Raman and infrared", "gruneisen_parameter": 1.6, "slope_cm-1_per_GPa": 3.1, "kinetic_energy_and_motion": "Se 95%"}, {"frequency_cm-1": 116, "symmetry": "B1", "allowed_in": "Raman and infrared", "gruneisen_parameter": 0.7, "slope_cm-1_per_GPa": 1.5, "kinetic_energy_and_motion": "La 94%"}, {"frequency_cm-1": 116, "symmetry": "A2", "allowed_in": "Raman", "gruneisen_parameter": 0.8, "slope_cm-1_per_GPa": 1.6, "kinetic_energy_and_motion": "La 83%"}, {"frequency_cm-1": 119, "symmetry": "B2", "allowed_in": "Raman and infrared", "gruneisen_parameter": 0.0, "slope_cm-1_per_GPa": 0.0, "kinetic_energy_and_motion": "Ga 49%, Se 47%"}, {"frequency_cm-1": 120, "symmetry": "A1", "allowed_in": "Raman and infrared", "gruneisen_parameter": 1.8, "slope_cm-1_per_GPa": 3.9, "kinetic_energy_and_motion": "Se 60%, La 22%, Ga 19%"}, {"frequency_cm-1": 120, "symmetry": "A2", "allowed_in": "Raman", "gruneisen_parameter": 1.8, "slope_cm-1_per_GPa": 3.9, "kinetic_energy_and_motion": "La 69%, Se 25%"}, {"frequency_cm-1": 122, "symmetry": "B2", "allowed_in": "Raman and infrared", "gruneisen_parameter": 1.9, "slope_cm-1_per_GPa": 4.2, "kinetic_energy_and_motion": "La 78%, Se 20%"}, {"frequency_cm-1": 123, "symmetry": "A2", "allowed_in": "Raman", "gruneisen_parameter": 1.7, "slope_cm-1_per_GPa": 3.8, "kinetic_energy_and_motion": "Se 47%, La 40%"}, {"frequency_cm-1": 131, "symmetry": "B1", "allowed_in": "Raman and infrared", "gruneisen_parameter": 0.2, "slope_cm-1_per_GPa": 0.4, "kinetic_energy_and_motion": "Se 52%, Ga 47%"}, {"frequency_cm-1": 153, "symmetry": "A1", "allowed_in": "Raman and infrared", "gruneisen_parameter": 1.0, "slope_cm-1_per_GPa": 2.8, "kinetic_energy_and_motion": "Se 80%"}, {"frequency_cm-1": 175, "symmetry": "A1", "allowed_in": "Raman and infrared", "gruneisen_parameter": 0.79, "slope_cm-1_per_GPa": 2.5, "kinetic_energy_and_motion": "La 90%"}, {"frequency_cm-1": 180, "symmetry": "A2", "allowed_in": "Raman", "gruneisen_parameter": 0.67, "slope_cm-1_per_GPa": 2.2, "kinetic_energy_and_motion": "Se 85%"}, {"frequency_cm-1": 188, "symmetry": "B1", "allowed_in": "Raman and infrared", "gruneisen_parameter": 0.65, "slope_cm-1_per_GPa": 2.2, "kinetic_energy_and_motion": "Se 71%"}, {"frequency_cm-1": 195, "symmetry": "B2", "allowed_in": "Raman and infrared", "gruneisen_parameter": 0.75, "slope_cm-1_per_GPa": 2.6, "kinetic_energy_and_motion": "La 94%"}, {"frequency_cm-1": 198, "symmetry": "B1", "allowed_in": "Raman and infrared", "gruneisen_parameter": 0.79, "slope_cm-1_per_GPa": 2.8, "kinetic_energy_and_motion": "La 84%"}, {"frequency_cm-1": 206, "symmetry": "B2", "allowed_in": "Raman and infrared", "gruneisen_parameter": 0.62, "slope_cm-1_per_GPa": 2.3, "kinetic_energy_and_motion": "Se 82%, Ga 15%; stretches Ga–Se"}, {"frequency_cm-1": 209, "symmetry": "A2", "allowed_in": "Raman", "gruneisen_parameter": 0.64, "slope_cm-1_per_GPa": 2.4, "kinetic_energy_and_motion": "Se 63%, Ga 37%; stretches Ga–Se"}, {"frequency_cm-1": 212, "symmetry": "B1", "allowed_in": "Raman and infrared", "gruneisen_parameter": 0.34, "slope_cm-1_per_GPa": 1.3, "kinetic_energy_and_motion": "Se 62%, Ga 38%; stretches Ga–Se"}, {"frequency_cm-1": 213, "symmetry": "A1", "allowed_in": "Raman and infrared", "gruneisen_parameter": 0.45, "slope_cm-1_per_GPa": 1.7, "kinetic_energy_and_motion": "Se 68%, Ga 32%; stretches Ga–Se"}, {"frequency_cm-1": 215, "symmetry": "B2", "allowed_in": "Raman and infrared", "gruneisen_parameter": 0.8, "slope_cm-1_per_GPa": 3.1, "kinetic_energy_and_motion": "Se 61%, Ga 35%; stretches Ga–Se"}, {"frequency_cm-1": 218, "symmetry": "A1", "allowed_in": "Raman and infrared", "gruneisen_parameter": 0.56, "slope_cm-1_per_GPa": 2.2, "kinetic_energy_and_motion": "Ga 51%, Se 49%; stretches Ga–Se"}, {"frequency_cm-1": 236, "symmetry": "B2", "allowed_in": "Raman and infrared", "gruneisen_parameter": 0.42, "slope_cm-1_per_GPa": 1.8, "kinetic_energy_and_motion": "Se 65%, Ga 35%; stretches Ga–Se"}, {"frequency_cm-1": 242, "symmetry": "B1", "allowed_in": "Raman and infrared", "gruneisen_parameter": 0.63, "slope_cm-1_per_GPa": 2.8, "kinetic_energy_and_motion": "Ga 51%, Se 49%; stretches Ga–Se"}, {"frequency_cm-1": 243, "symmetry": "A1", "allowed_in": "Raman and infrared", "gruneisen_parameter": 1.5, "slope_cm-1_per_GPa": 6.6, "kinetic_energy_and_motion": "O 100%; stretches La–O"}, {"frequency_cm-1": 246, "symmetry": "B2", "allowed_in": "Raman and infrared", "gruneisen_parameter": 1.53, "slope_cm-1_per_GPa": 6.8, "kinetic_energy_and_motion": "O 99%; stretches La–O"}, {"frequency_cm-1": 251, "symmetry": "A2", "allowed_in": "Raman", "gruneisen_parameter": 0.45, "slope_cm-1_per_GPa": 2.0, "kinetic_energy_and_motion": "Se 51%, Ga 48%; stretches Ga–Se"}, {"frequency_cm-1": 259, "symmetry": "B1", "allowed_in": "Raman and infrared", "gruneisen_parameter": 1.63, "slope_cm-1_per_GPa": 7.6, "kinetic_energy_and_motion": "O 91%; stretches La–O"}, {"frequency_cm-1": 261, "symmetry": "A1", "allowed_in": "Raman and infrared", "gruneisen_parameter": 1.7, "slope_cm-1_per_GPa": 8.0, "kinetic_energy_and_motion": "O 91%; stretches La–O"}, {"frequency_cm-1": 283, "symmetry": "A2", "allowed_in": "Raman", "gruneisen_parameter": 0.88, "slope_cm-1_per_GPa": 4.5, "kinetic_energy_and_motion": "O 99%; stretches La–O"}, {"frequency_cm-1": 284, "symmetry": "B2", "allowed_in": "Raman and infrared", "gruneisen_parameter": 0.87, "slope_cm-1_per_GPa": 4.5, "kinetic_energy_and_motion": "Ga 61%, Se 32%; stretches Ga–Se"}, {"frequency_cm-1": 286, "symmetry": "A1", "allowed_in": "Raman and infrared", "gruneisen_parameter": 0.91, "slope_cm-1_per_GPa": 4.7, "kinetic_energy_and_motion": "O 99%; stretches La–O"}, {"frequency_cm-1": 292, "symmetry": "A2", "allowed_in": "Raman", "gruneisen_parameter": 0.9, "slope_cm-1_per_GPa": 4.7, "kinetic_energy_and_motion": "Ga 59%, Se 41%; stretches Ga–Se"}, {"frequency_cm-1": 292, "symmetry": "B1", "allowed_in": "Raman and infrared", "gruneisen_parameter": 0.9, "slope_cm-1_per_GPa": 4.8, "kinetic_energy_and_motion": "Ga 58%, Se 41%; stretches Ga–Se"}, {"frequency_cm-1": 305, "symmetry": "B1", "allowed_in": "Raman and infrared", "gruneisen_parameter": 0.79, "slope_cm-1_per_GPa": 4.3, "kinetic_energy_and_motion": "O 100%; stretches La–O"}, {"frequency_cm-1": 310, "symmetry": "A1", "allowed_in": "Raman and infrared", "gruneisen_parameter": 0.74, "slope_cm-1_per_GPa": 4.1, "kinetic_energy_and_motion": "Ga 57%, Se 43%; stretches Ga–Se"}, {"frequency_cm-1": 379, "symmetry": "B2", "allowed_in": "Raman and infrared", "gruneisen_parameter": 1.12, "slope_cm-1_per_GPa": 7.7, "kinetic_energy_and_motion": "O 100%; stretches La–O"}, {"frequency_cm-1": 384, "symmetry": "A2", "allowed_in": "Raman", "gruneisen_parameter": 0.99, "slope_cm-1_per_GPa": 6.8, "kinetic_energy_and_motion": "O 100%; stretches La–O"}, {"frequency_cm-1": 447, "symmetry": "B2", "allowed_in": "Raman and infrared", "gruneisen_parameter": 0.64, "slope_cm-1_per_GPa": 5.2, "kinetic_energy_and_motion": "O 86%; stretches La–O"}, {"frequency_cm-1": 487, "symmetry": "A2", "allowed_in": "Raman", "gruneisen_parameter": 0.71, "slope_cm-1_per_GPa": 6.2, "kinetic_energy_and_motion": "O 99%; stretches La–O"}, {"frequency_cm-1": 488, "symmetry": "B1", "allowed_in": "Raman and infrared", "gruneisen_parameter": 0.67, "slope_cm-1_per_GPa": 5.9, "kinetic_energy_and_motion": "O 99%; stretches La–O"}], "bulk_modulus_GPa": 56, "percent_change_of_axes_for_1_percent_of_volume": {"a": 0.32, "b": 0.42, "c": 0.27}}, "structure": {"cell": {"a": 6, "b": 12.294, "c": 5.978}, "sites": [["La", "4a", 0.0025, 0.0953, 0], ["Ga", "4a", 0.0787, 0.3985, 0.4099], ["O", "4a", 0.2507, 0.9986, 0.7469], ["Se", "4a", 0.0068, 0.7795, 1.0021], ["Se", "4a", 0.0279, 0.4155, 1.0062]], "relaxed_in": "r²SCAN", "starting_structure": "a calculated one from the Materials Project"}, "ground_state": {"method": "r²SCAN", "program": "dft", "energy_above_hull_meV_per_atom": 0, "magnetic_order": "none"}, "notes_on_the_results": {"notes": ["A separate calculation of its harmonic spectrum, by frozen waves, found no imaginary mode at its own wavevectors."]}, "run_times": {"this_property": ["r²SCAN relaxation in a fixed cell, 6 runs (20 atoms, 100 k-points): from 34 s (2 steps) to 84 s (5 steps) on 16 vCPUs (AMD EPYC), summing to 6.0 min.", "r²SCAN DFPT Γ-point phonons with their ground state, 3 runs (20 atoms, 48 k-points): 3.0 to 4.2 min each on 16 vCPUs (Intel Xeon), summing to 11 min.", "Together these used 4.6 vCPU-hours."]}}